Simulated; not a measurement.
{"formula": "BiCuOSe", "space_group": "P4/nmm", "property": "surface energy and band edges", "of": {"face": "(1 0 0)", "termination": "BiCuOSe, with BiCuOSe at 1.96 Å beneath it as cut"}, "method": {"name": "r²SCAN on a slab, with HSE06 for the band edges that are marked so", "program": "dft", "known_error": "In our tests on ten faces, ionisation energies were on average 0.4 eV off in HSE06 and 0.8 in r²SCAN, and up to 1.1 and 1.7 too low (MgO), and seven faces' affinities 0.3 and 0.4 eV off on average, and up to 0.9 and 1.2; the surface energy is untested."}, "notes": ["The cut breaks 5.7 Bi–O (2.33 Å) and 5.7 Cu–Se (2.50 Å) bonds per nm², besides 11.3 Bi–Se (3.25 Å) and 5.7 Cu–Cu (2.77 Å) contacts, for the two new faces together.", "The slab is bare and stoichiometric. A learned potential (PET-OMat) chose its cut and starting positions, from which r²SCAN relaxed it, with its middle held. A reconstruction may have been missed.", "The remaining notes are on the crystal's structure and ground state.", "The ground state's two gaps alone don't show whether spin–orbit coupling has inverted the bands.", "r²SCAN puts Cu's and Ag's filled d levels too high, so such a compound's gap is typically 0.6 to 1.1 eV too narrow, and can close.", "With spin–orbit coupling a gap in r²SCAN is usually too narrow, unless the bands are inverted, so it needn't be nearer the real one than the gap without."], "caution": "Some of these results are doubtful; see the notes after them.", "values": {"surface_energy_J_per_m2": 0.5, "ionisation_energy_eV": 4.25, "electron_affinity_eV": 3.69, "ionisation_energy_hse06_eV": 4.64, "electron_affinity_hse06_eV": 3.51, "gap_at_face_eV": 0.56, "tensile_surface_stress_averaged_over_directions_N_per_m": -0.1, "outer_atoms_move_out_from_slab_middle_A": {"Bi": -0.18, "Cu": -0.49, "O": -0.02, "Se": 0.11}}, "structure": {"origin_choice": 2, "cell": {"a": 3.916, "c": 9.035}, "sites": [["Bi", "2c", 0.25, 0.25, 0.3612], ["Cu", "2a", 0.75, 0.25, 0], ["O", "2b", 0.75, 0.25, 0.5], ["Se", "2c", 0.25, 0.25, 0.8276]], "relaxed_in": "r²SCAN", "starting_structure": "a calculated one from the Materials Project", "slab": {"atoms": 40, "thickness_A": 19.6, "surface_cell": {"a": 3.92, "b": 9.04, "gamma": 90.0}}}, "ground_state": {"method": "r²SCAN", "program": "dft", "energy_above_hull_meV_per_atom": 0, "magnetic_order": "none"}, "notes_on_the_results": {"notes": ["The values leave out spin–orbit coupling, which takes the crystal's gap from 0.56 to 0.21 eV, and can move both band edges. If it inverts the bands, the real face may have states that cross the gap."]}, "run_times": {"this_property": ["The learned potential PET-OMat, first guess at the structure, which DFT may not use (8 atoms): 7 s on 4 vCPUs (Intel Xeon).", "The learned potential PET-OMat, screening and relaxations of candidate slabs, 3 runs (at most 128 atoms): from 29 s (1 face) to 4.6 min (12 faces) on 16 vCPUs, summing to 5.8 min.", "r²SCAN relaxation in a fixed cell, 8 runs (cell with vacuum): from 21 s (24 atoms, 18 k-points, 6 steps) to 70 s (48 atoms, 12 k-points, 6 steps) on 16 vCPUs (AMD EPYC), summing to 5.6 min.", "r²SCAN single point, 8 runs: from 9 s (8 atoms, 288 k-points) to 58 s (32 atoms, 24 k-points, cell with vacuum) on 4 vCPUs, summing to 3.7 min.", "r²SCAN single point, 7 runs (cell with vacuum): from 15 s (24 atoms, 24 k-points) to 39 s (48 atoms, 24 k-points) on 16 vCPUs (AMD EPYC), summing to 3.0 min.", "r²SCAN single point with band energies, 4 runs (bands at 21 k-points, cell with vacuum): from 49 s (40 atoms, 24 k-points) to 73 s (48 atoms, 24 k-points) on 16 vCPUs (AMD EPYC), summing to 3.8 min.", "r²SCAN single point with band energies, 2 runs (8 atoms, bands at 1 k-point): 7 s (147 k-points) and 8 s (128 k-points) on 4 vCPUs (AMD EPYC).", "HSE06 single point with band energies (8 atoms, 147 k-points, bands at 6 k-points): 34 s on 16 vCPUs (AMD EPYC).", "HSE06 single point, 4 runs (10 k-points, cell with vacuum): from 5.0 min (24 atoms) to 27 min (32 atoms) on 16 vCPUs (AMD EPYC), summing to 45 min.", "Together these used 17 vCPU-hours.", "These runs were for 4 cuts of its faces together."]}}